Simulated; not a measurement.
{"formula": "PdPtSe4", "space_group": "P2/m", "property": "optical response and colour of a metal", "method": {"name": "r²SCAN+rVV10", "program": "dft", "known_error": "In our tests on 21 metals, its reflectance near 633 nm missed the measured one by 4 percentage points in the median, but by 19 to 28 in copper, TiN and AuAl₂, and in an earlier test by 38 in VN."}, "notes": ["The spectrum is that of independent particles, without local fields or spin–orbit coupling. The free electrons' damping isn't calculated, but taken as 0.1 eV. The transitions between bands are smeared by 0.1 eV, and their lifetimes, which would smooth peaks and dips, are left out.", "A reflectance is a flat surface's at normal incidence, and the colour is that of its mirror reflection in daylight. They and ε are means over polarisations. The film is free-standing and has that mean ε, and the sunlight is AM1.5G. The sphere is far smaller than the wavelength, and a value for a range is a mean over photon energy. The dip is the lowest clear local minimum from 390 to 750 nm, and its place is only rough.", "Local fields would change ε most for light polarised perpendicular to its layers.", "The lowest plasmon is taken as the first energy at which ε₁ rises through zero with an ε₂ under 2, or under 5 if that zero is sharp. The strongest peak of energy loss can lie far higher. Over 8 eV ε₁ often grazes zero, so the plasmon can be many eV wide, and another zero could have counted. Its energy hasn't been tested against measurement."], "structure": {"cell": {"a": 5.013, "b": 3.742, "c": 6.5, "beta": 90.19}, "sites": [["Pd", "1a", 0, 0, 0], ["Pt", "1f", 0, 0.5, 0.5], ["Se", "2m", 0.2608, 0, 0.3375], ["Se", "2n", 0.2549, 0.5, 0.8318]], "relaxed_in": "r²SCAN+rVV10", "starting_structure": "a calculated one from the Alexandria database"}, "values": {"unscreened_plasma_energy_of_free_electrons_eV": 2.99, "least_unscreened_plasma_energy_over_polarisations_eV": 2.61, "polarisation_of_plasmon_and_onset": "in the direction in which the crystal conducts best", "lowest_plasmon_eV": 21.31, "interband_onset_eV": null, "reflectance_percent": {"450 nm": 60, "550 nm": 58, "633 nm": 56, "650 nm": 55}, "permittivity_at_633_nm": {"ε1": 3.0, "ε2": 26}, "dip_in_reflectance": {"wavelength_nm": 690, "reflectance_percent": 54}, "interband_ε2": {"0.5 eV": 22, "0.75 eV": 30, "1 eV": 43, "1.25 eV": 40, "1.5 eV": 27, "2 eV": 26, "3 eV": 13, "5 eV": 4.2}, "colour_CIELAB": {"L*": 81, "a*": -1, "b*": -2, "C*": 2}, "sunlight_absorbed_by_an_opaque_piece_percent": 41, "daylight_through_a_10_nm_film_percent": 18, "width_of_hyperbolic_range_eV": 0.0, "absorption_of_a_small_sphere_in_water_um2_per_um3": {"400 to 700 nm": 13, "700 to 1350 nm": 4.4}, "mean_interband_ε2_from_800_to_2500_nm": 34}, "ground_state": {"method": "r²SCAN+rVV10", "program": "dft", "energy_above_hull_meV_per_atom": 4, "magnetic_order": "none"}, "notes_on_the_results": {"notes": ["The free electrons' plasma energy is 2.99 eV (3.6 at 34° from c, 2.7 along b and 2.6 at 34° from a). The plasmon is given for light polarised in the direction in which the crystal conducts best. That polarisation's ε₁ first rises through zero at 0.73 eV, but with an ε₂ of 31 that is too damped to count as a plasmon. The lowest zero that is sharp, or has little loss, is the plasmon at 21.31 eV.", "Up to 8 eV, the mean ε₂ of the transitions between bands has local peaks of 47 at 1.1 eV and 6.3 at 4.6 eV. For light polarised in the direction in which the crystal conducts best, the ε₂ of the transitions between bands is already over 1 at 0.3 eV, the lowest energy that is looked at, so no onset is given. A clear window, in which it stays under 1 just above the plasmon, is looked for only where the plasmon lies under 5 eV.", "At 633 nm, depending on the polarisation, the reflectance runs from 50 to 60%, a contrast of 9 points by the unrounded values.", "Between 0.5 and 5 eV, a small sphere of it in water absorbs with its most prominent peak at 4.92 eV, where its cross-section for each volume is 98 μm² per μm³ and ε is −1.7 + 3.5i for the polarisation that absorbs most. The sphere's plasmon needs ε₁ near −3.5 and a small ε₂.", "From 1.19 eV to 1.79 eV, ε₁ is negative for one polarisation and positive for another, and that is the widest of several such stretches. But to count as hyperbolic it has to be larger in size than ε₂ in both, and no such range is 0.05 eV wide. Within that stretch it comes nearest at 1.64 eV, where ε is −3.7 + 27i at 23° from c and 7.9 + 20i at 23° from a."]}, "run_times": {"this_property": ["r²SCAN+rVV10 single point with independent-particle optics (6 atoms, 480 k-points, 240-point k-mesh for the optics, 97 bands, k·p interpolation between the k-points): 79 s on 4 vCPUs (AMD EPYC)."]}}